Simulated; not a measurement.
{"title": "A matched pair for the selective deposition of Ru: Ru(EtCp)₂, with SiMe₃(NMe₂) as the inhibitor, on oxidised Cu and on SiOCH", "precursor": "Ru(EtCp)₂ [bis(ethylcyclopentadienyl)ruthenium]", "inhibitor": "SiMe₃(NMe₂) [(dimethylamino)trimethylsilane]", "co-reactant": "H₂ [hydrogen]", "series": ["Selective deposition: Ru(EtCp)₂ [bis(ethylcyclopentadienyl)ruthenium], after SiMe₃(NMe₂) [(dimethylamino)trimethylsilane], on two surfaces. The first is each member in turn, and the second is methylated amorphous SiO₂ (a model of SiOCH), with 2.8 Si–CH₃ and 1.4 OH per nm²", "Selective deposition: Ru(EtCp)₂ [bis(ethylcyclopentadienyl)ruthenium], after each inhibitor, on two surfaces. The first is Cu₂O(100) with 5.6 bridging OH per nm² (a model of copper's native oxide), and the second is methylated amorphous SiO₂ (a model of SiOCH), with 2.8 Si–CH₃ and 1.4 OH per nm²"], "method": "Plane-wave PAW DFT, on periodic slabs. Learned potentials quenched any glass and proposed the poses and paths, and r²SCAN+rVV10 refined the lowest, so it gives the structures, bond lengths and charges. The other functionals' energies are single points on those structures, with hybrids only where the slab has a gap. A lower pose or path may exist, and only a few sorts of first reaction were searched. On a layer those were up to three sorts at what is left of the surface, and one attack on the inhibitor.", "known_errors": "Such calculations failed our test of whether they predict a measured selectivity. A kinetic rule, which we fixed beforehand, turned their energies into a call of growth on one surface, on the other, or with no selectivity. It was right for 22 of 50 published cases (44%), where always saying “no selectivity” is right for 25. Of the 25 selective cases it got 6 and had 3 backwards, and it called 9 of the other 25 selective. Where all the functionals agreed it was right for 19 of 38. On 24 further cases it got 11, as does that same guess. This tests the slabs, the energies and that rule together, and says nothing of any one energy's accuracy. The simpler comparisons of rates that are given here weren't tested themselves, and neither they nor the methods' agreement should be read as a forecast of whether or where a film grows. Each surface is one small, ideal patch, which is taken to stay as it is. A rate is that of the most reactive site that was found, however scarce, so a face with few such sites can seem as reactive as one with many. Steps, grain boundaries, dirt, later reactions, the precursor's decomposition in the gas and the growth of nuclei are left out, so a ratio of first steps' rates isn't a film's selectivity. This method's transition states missed our check against measurements: r²SCAN+rVV10 put 18 of 19, mostly of small molecules on silicon and metals, lower against the gas than experiments do, and was off by 0.38 eV on average (76% of their mean size, or 3.7 decades in a rate at 250 °C), and rev-vdW-DF2 by 0.30 eV (59%). A second check judged r²SCAN+rVV10's mean errors by pass marks that we fixed beforehand. Its measurements are mostly of small molecules, and its desorptions mostly of weakly bound ones, near 200 K. The 55 free-energy barriers to desorption from metals were 22% off, mostly too high, which passes, but is no better than guessing one value for all (rev-vdW-DF2 was 30% off, mostly too low, and misses). Without Au and Ag r²SCAN+rVV10's error is 32%, which would miss. The 31 on bare oxides and graphite were 18% off, which passes (rev-vdW-DF2 was 29% off, and misses). The 20 prefactors of desorption were 1.5 decades off, mostly too high, which only just passes, but is no better than guessing one value for all. The 16 free-energy barriers to a first reaction on metals were 26% off, mostly too low, which misses (rev-vdW-DF2 was 26% off, mostly too low, and misses). The 14 free-energy barriers to a layer's decomposition on metals were 51% off, mostly too high, which misses, and is no better than guessing one value for all (rev-vdW-DF2 was 50% off, and misses). The worst was four times too high, in a perfect layer that left its fragments no free site, and 3 more layers gave no value. The 10 chances that a precursor reacts at a collision were 4.2 decades off, too high in 8, which misses, and is no better than guessing one value for all (rev-vdW-DF2 was 4.0 decades off, too high in 8, and misses). About half of those references are our estimates from the dose that saturates a face, whereas the calculation is for its best site. The 12 chances that H₂ or CH₄ reacts at a collision with a metal were 1.6 decades off, too high in 12, which passes (rev-vdW-DF2 was 1.0 decades off, too high in 10, and passes). The 43 full layers' densities were 27% off, which misses. On metals the outcome was right for 42 of 43 molecules that react on heating, and 18 of 27 that leave whole, which misses. Another 5 of its slowest cases hadn't ended. No rate was checked for a precursor of Mo, Ru or Hf, on a native oxide, or for any precursor on a layer. The SiOCH slab may not be in its lowest form. ", "definitions": "Energies are electronic ones, in eV, with no zero-point term. A binding energy, a top and a reaction energy count from the surface and the molecule apart, and are negative where they lie lower. A reaction's top is its highest saddle, or what stands in for one, and its products may lie higher still. Its barrier is that top above the whole molecule's bound state, as it's given. No barrier was searched between that state and the gas or a path's start, so the desorption barrier is taken as the binding's size. A reaction's values are those of the site where its path was followed, and its product may lie lower at another. A table of the fastest reaction's rates takes each method's own fastest at each temperature. But on a layer each reaction's way in from the gas was followed too, and gives the top where it's the harder step. A layer's loss counts from the intact layer, with any co-reactant apart. It's that of one of the better-held molecules, so a weaker one may go sooner, and the last ones later. A method that has no value for it is given r²SCAN+rVV10's in the fates. Those and the uptakes are a freshly dosed layer's, before any co-reactant. A star marks what is bound to the surface, and ·H a molecule or ligand that has taken up a hydrogen.", "rates": {"about": "Rates are by transition-state theory, from each named method's energies on r²SCAN+rVV10's structures, with a value for each temperature. The spread is the range of the methods' logarithms. rev-vdW-DF2 and optB88-vdW are close kin, so their agreement shows little. Gases are ideal, with their translation, rigid rotation, symmetry number and spin. Calculated vibrations are r²SCAN+rVV10's harmonic ones, of the whole molecule and of the surface's light atoms that it engages. A small imaginary one counts as real, and any under 50 cm⁻¹ is raised to that. Estimated vibrations come from a rule of ours, which turns a gas's rigid motions into soft vibrations and is fitted to calculated ones, so their prefactors are only typical ones. On 919 calculated states, most of them outside that fit, it misses the free energy's thermal part by 12% on average (about 13-fold in a rate at 280 °C), and by far more with bulky ligands, so it's shifted to match a like calculated state where there is one. For a bulky precursor that is bonded or reacting on an insulator's layer, that shift instead comes from fits of ours to how tightly its structure is held, made on about 4,000 calculated states. With each face left out in turn, they miss those states' thermal part by 5% on average (about threefold in a rate at 250 °C). They're less sure in the most crowded states, and at a top that is no saddle. Every site is taken to cover 0.2 nm², to match the calculated one, to ignore its neighbours and to trap each molecule that strikes it while it's empty. Desorption follows from that by detailed balance. “At once” marks a constant over kT/h, about 10¹³ s⁻¹, where this theory fails and no spread is given. A reaction's rate is how fast an unreacted site is converted for good, if that were its only reaction. A product can fall back until its by-product leaves, or until a further step uses it up, which is assumed to take a second. Only the time that a site spends unreacted is counted, so a rate can exceed that step's. A layer's group that leaves as a molecule counts as lost only once it's in the gas. The rate includes the wait for a molecule, so it can't exceed the collisions, and methods that all reach that limit may still differ on the barrier. Tunnelling, other conformers and a weakly bound molecule's free gliding are left out, so the spread isn't the whole error. These are single steps on an ideal face, and not rates of growth.", "celsius": [150, 250, 350], "pressures_Pa": {"precursor": 10, "inhibitor": 100, "co-reactant": 100}}, "surfaces": {"oxidised Cu": {"is": "Cu₂O(100) with 5.6 bridging OH per nm² (a model of copper's native oxide)", "note": "A real native oxide is disordered, can have Cu(II) at its top, and has the metal beneath it. This slab has none of those, and no Cu that lacks a bond.", "slab's_band_edges_from_the_vacuum_eV": {"r²SCAN+rVV10": {"highest_filled": -4.16, "lowest_empty": -3.0}, "HSE06-D3(BJ)": {"highest_filled": -4.9, "lowest_empty": -2.51}}}, "SiOCH": {"is": "methylated amorphous SiO₂ (a model of SiOCH), with 2.8 Si–CH₃ and 1.4 OH per nm²", "note": "This is one patch of 1.5 nm² of one glass, whose sites differ from each other and from other patches'. It has strained small rings, and hollows about 5 Å deep. Its methyls are all on top, where a real low-k film also has them inside, and often pores.", "slab's_band_edges_from_the_vacuum_eV": {"r²SCAN+rVV10": {"highest_filled": -7.73}, "HSE06-D3(BJ)": {"highest_filled": -8.57, "lowest_empty": -1.24}}}}, "precursor_on_the_clean_surfaces": {"oxidised Cu": {"whole_molecule": {"held_by": "no bond or hydrogen bond, going by distances", "shortest_distances_Å": {"its H to the face's Cu": 2.47}, "bader_charge_of_the_bound_molecule_e": 0.0, "binding_energy_eV": {"r²SCAN+rVV10": -1.11, "rev-vdW-DF2": -0.87, "optB88-vdW": -1.17, "HSE06-D3(BJ)": -1.25, "spread": "0.38 eV (34%)"}, "vibrations": "calculated", "desorption": {"log10_prefactor_per_second_at_250_C": 17.7, "log10_rate_constant_per_second": {"r²SCAN+rVV10": [5.6, 8.0, 9.5], "rev-vdW-DF2": [8.5, 10.3, 11.5], "optB88-vdW": [5.0, 7.4, 9.1], "HSE06-D3(BJ)": [4.0, 6.6, 8.4], "spread": [4.5, 3.7, 3.1]}}}, "fastest_reaction_by_r²SCAN+rVV10_at_250_C": {"equation": "Ru(EtCp)₂ → C₁₄H₁₇Ru* + H*, by C–H scission, and then H₂O leaves to the gas, taking the face's OH with it", "doubts": ["Some of these results are doubtful; see the notes after them."], "sort": "scission of one of its C–H bonds", "lengths_at_its_top_Å": {"C–H, parting": 1.35, "C–Cu, forming": 1.96}, "reaction_energy_with_the_by_product_in_the_gas_eV": {"r²SCAN+rVV10": -0.49, "rev-vdW-DF2": -0.3, "optB88-vdW": -0.46, "HSE06-D3(BJ)": -0.64, "spread": "0.34 eV (69%)"}, "desorption_barrier_of_the_by_product_eV": {"r²SCAN+rVV10": 0.57, "rev-vdW-DF2": 0.44, "optB88-vdW": 0.49, "HSE06-D3(BJ)": 0.45, "spread": "0.13 eV (23%)"}, "vibrations": "calculated", "log10_prefactor_per_second_at_250_C": 13.5, "notes_on_the_results": {"doubts": ["Its by-product was taken away and the rest relaxed. A short scan of any bond that held it met nothing harder than the reaction itself, but no saddle was searched for, so the rate is an upper limit.", "Its reaction energy is that of a lower form of the product, to which no way was calculated."]}}, "other_reactions": [{"equation": "O–H* + Ru(EtCp)₂ → O–Ru(EtCp)* + EtCpH", "r²SCAN+rVV10": {"reaction_energy_with_the_by_product_in_the_gas_eV": 1.41, "the_same_with_the_product_settled_to_a_lower_form_which_the_rates_do_not_use_eV": 1.22}}, {"equation": "Ru(EtCp)₂ → Ru(EtCp)* + EtCp*", "doubts": ["Some of these results are doubtful; see the notes after them."], "r²SCAN+rVV10": {"reaction_energy_eV": 1.58}, "notes_on_the_results": {"doubts": ["At 250 °C its product mostly falls back.", "Its saddle is very loose, or another motion's."]}}]}, "SiOCH": {"cell": "1.45 nm², 109 atoms before the gas, 1×1 k-points and 540 eV", "whole_molecule": {"held_by": "no bond or hydrogen bond, going by distances", "shortest_distances_Å": {"its C to the face's H": 2.1}, "bader_charge_of_the_bound_molecule_e": 0.03, "binding_energy_eV": {"r²SCAN+rVV10": -0.84, "rev-vdW-DF2": -0.77, "optB88-vdW": -1.1, "HSE06-D3(BJ)": -0.97, "ωB97M-V": -0.9, "spread": "0.33 eV (39%)"}, "vibrations": "calculated", "desorption": {"log10_prefactor_per_second_at_250_C": 17.3, "log10_rate_constant_per_second": {"r²SCAN+rVV10": [8.6, 10.3, 11.4], "rev-vdW-DF2": [9.3, 10.9, 11.9], "optB88-vdW": [5.5, 7.8, 9.3], "HSE06-D3(BJ)": [7.0, 9.0, 10.3], "ωB97M-V": [7.8, 9.6, 10.8], "spread": [3.8, 3.1, 2.6]}}}, "fastest_reaction_by_r²SCAN+rVV10_at_250_C": {"equation": "O–H* + Ru(EtCp)₂ → O–Ru(EtCp)* + EtCpH", "doubts": ["Some of these results are doubtful; see the notes after them."], "sort": "exchange of its EtCp with the face's O–H", "lengths_at_its_top_Å": {"O–H, parting": 1.24, "H–C, forming": 1.35, "Ru–O, forming": 2.17}, "reaction_energy_with_the_by_product_in_the_gas_eV": {"r²SCAN+rVV10": 1.98, "rev-vdW-DF2": 1.89, "optB88-vdW": 1.57, "HSE06-D3(BJ)": 1.96, "ωB97M-V": 2.02, "spread": "0.45 eV (23%)"}, "desorption_barrier_of_the_by_product_eV": {"r²SCAN+rVV10": 1.73, "rev-vdW-DF2": 1.62, "optB88-vdW": 1.71, "HSE06-D3(BJ)": 1.57, "ωB97M-V": 1.57, "spread": "0.16 eV (9%)"}, "vibrations": "calculated", "log10_prefactor_per_second_at_250_C": 12.2, "notes_on_the_results": {"doubts": ["A stretch of its way has no located saddle, and a higher one may lie there."]}}}}, "inhibitor_on_the_clean_surfaces": {"oxidised Cu": {"whole_molecule": {"held_by": "1 hydrogen bond between its N and the face's H", "bader_charge_of_the_bound_molecule_e": 0.04, "binding_energy_eV": {"r²SCAN+rVV10": -0.97, "rev-vdW-DF2": -0.84, "optB88-vdW": -1.04, "HSE06-D3(BJ)": -1.06, "spread": "0.22 eV (23%)"}, "vibrations": "calculated", "desorption": {"log10_prefactor_per_second_at_250_C": 17.8, "log10_rate_constant_per_second": {"r²SCAN+rVV10": [7.2, 9.2, 10.6], "rev-vdW-DF2": [8.8, 10.5, 11.7], "optB88-vdW": [6.4, 8.6, 10.1], "HSE06-D3(BJ)": [6.2, 8.4, 9.9], "spread": [2.6, 2.1, 1.8]}}}, "fastest_reaction_by_r²SCAN+rVV10_at_250_C": {"equation": "O–H* + SiMe₃(NMe₂) → O–SiMe₃* + HNMe₂", "sort": "exchange of its NMe₂ with the face's O–H", "lengths_at_its_top_Å": {"O–H, parting": 1.71, "H–N, forming": 1.05, "Si–O, forming": 2.33}, "reaction_energy_with_the_by_product_in_the_gas_eV": {"r²SCAN+rVV10": -1.06, "rev-vdW-DF2": -0.9, "optB88-vdW": -1.04, "HSE06-D3(BJ)": -1.21, "spread": "0.31 eV (29%)"}, "desorption_barrier_of_the_by_product_eV": {"r²SCAN+rVV10": 0.71, "rev-vdW-DF2": 0.64, "optB88-vdW": 0.75, "HSE06-D3(BJ)": 0.71, "spread": "0.11 eV (15%)"}, "vibrations": "calculated", "log10_prefactor_per_second_at_250_C": 11.9}, "other_reactions": [{"equation": "SiMe₃(NMe₂) → SiMe₃* + NMe₂*, with further changes of bonds", "r²SCAN+rVV10": {"reaction_energy_eV": -1.39}, "notes_on_the_results": {"doubts": ["Bonds other than its own changed too, and the energies include that."]}}]}, "SiOCH": {"cell": "1.45 nm², 109 atoms before the gas, 1×1 k-points and 540 eV", "whole_molecule": {"held_by": "1 hydrogen bond between its N and the face's H", "shortest_distances_Å": {"its N to the face's H": 1.68}, "bader_charge_of_the_bound_molecule_e": 0.08, "binding_energy_eV": {"r²SCAN+rVV10": -0.84, "rev-vdW-DF2": -0.79, "optB88-vdW": -0.98, "ωB97M-V": -0.82}, "vibrations": "calculated", "desorption": {"log10_prefactor_per_second_at_250_C": 18.2, "log10_rate_constant_per_second": {"r²SCAN+rVV10": [9.3, 11.0, 12.2], "rev-vdW-DF2": [9.9, 11.5, 12.6], "optB88-vdW": [7.6, 9.7, 11.0], "HSE06-D3(BJ)": [8.8, 10.6, 11.8], "ωB97M-V": [9.5, 12.3]}}}, "fastest_reaction_by_r²SCAN+rVV10_at_250_C": {"equation": "O–H* + SiMe₃(NMe₂) → O–SiMe₃* + HNMe₂", "sort": "exchange of its NMe₂ with the face's O–H", "lengths_at_its_top_Å": {"O–H, parting": 1.65, "H–N, forming": 1.05, "Si–O, forming": 2.31}, "reaction_energy_with_the_by_product_in_the_gas_eV": {"r²SCAN+rVV10": -1.0, "rev-vdW-DF2": -0.93, "optB88-vdW": -1.06, "HSE06-D3(BJ)": -1.07, "ωB97M-V": -1.02, "spread": "0.14 eV (14%)"}, "desorption_barrier_of_the_by_product_eV": {"r²SCAN+rVV10": 0.41, "rev-vdW-DF2": 0.4, "optB88-vdW": 0.57, "HSE06-D3(BJ)": 0.46, "ωB97M-V": 0.45, "spread": "0.17 eV (41%)"}, "vibrations": "calculated", "log10_prefactor_per_second_at_250_C": 11.9}}}, "inhibitor_layers": {"oxidised Cu": {"form": "a layer of SiC₃H₉ from SiMe₃(NMe₂), held by Si–O bonds, in place of some of the face's H (SiMe₃(NMe₂) + H* → SiC₃H₉* + C₂H₇N)", "molecules_in_the_cell": 4, "molecules_per_nm2": 2.8, "height_Å": 3.3, "bonds_to_the_face": {"Si–O": {"for_each_molecule": 1.0, "mean_Å": 1.66}}, "widest_opening_from_above_Å": 1.2, "widest_opening_with_one_missing_Å": 4.7, "face's_protons_left_in_the_cell": {"O–H": 4}, "energy_of_adding_the_first_eV": {"r²SCAN+rVV10": -1.06, "rev-vdW-DF2": -0.9, "optB88-vdW": -1.04, "HSE06-D3(BJ)": -1.21, "spread": "0.31 eV (29%)"}, "loss_by_heat": {"equation": "C₃H₉OSi* + H* → C₃H₁₀OSi", "doubts": ["Some of these results are doubtful; see the notes after them."], "note": "In r²SCAN+rVV10 its top is crossed far faster than this, and the rate is set by the escape of what leaves.", "reaction_energy_with_the_by_product_adsorbed_eV": {"r²SCAN+rVV10": 1.89, "rev-vdW-DF2": 1.84, "optB88-vdW": 1.91, "HSE06-D3(BJ)": 2.25, "spread": "0.41 eV (22%)"}, "reaction_energy_with_the_by_product_in_the_gas_eV": {"r²SCAN+rVV10": 3.06, "rev-vdW-DF2": 2.76, "optB88-vdW": 3.08, "HSE06-D3(BJ)": 3.81, "spread": "1.05 eV (34%)"}, "vibrations": "calculated and estimated", "log10_rate_per_molecule_per_second": {"r²SCAN+rVV10": [-16.0, -9.3, -4.8], "rev-vdW-DF2": [-12.4, -6.4, -2.5], "optB88-vdW": [-16.3, -9.5, -4.9], "HSE06-D3(BJ)": [-24.9, -16.5, -10.8], "spread": [12.5, 10.1]}, "notes_on_the_results": {"doubts": ["Another proposed path, which might be lower, came to nothing in DFT.", "Its top has no imaginary vibration among the atoms that were moved, so it's very flat, or needs more of the face to move."]}}, "loss_by_H₂": {"equation": "C₃H₉OSi* + H₂ → C₃H₁₀OSi + H*", "doubts": ["Some of these results are doubtful; see the notes after them."], "reaction_energy_with_the_by_product_in_the_gas_eV": {"r²SCAN+rVV10": 0.51, "rev-vdW-DF2": 0.37, "optB88-vdW": 0.68, "HSE06-D3(BJ)": 0.63, "spread": "0.31 eV (61%)"}, "vibrations": "calculated", "log10_rate_per_molecule_per_second": {"r²SCAN+rVV10": [-7.0, -4.9, -3.5], "rev-vdW-DF2": [-6.8, -4.7, -3.3], "optB88-vdW": [-7.2, -5.0, -3.6], "HSE06-D3(BJ)": [-7.2, -5.0, -3.5], "spread": [0.4, 0.3, 0.3]}, "notes_on_the_results": {"doubts": ["A stretch of its way has no located saddle, and a higher one may lie there.", "This is of H₂'s binding. No bound state of the whole molecule was found."]}}}, "SiOCH": {"form": "a layer of SiC₃H₉ from SiMe₃(NMe₂), held by Si–O bonds, in place of some of the face's H (SiMe₃(NMe₂) + H* → SiC₃H₉* + C₂H₇N)", "doubts": ["Some of these results are doubtful; see the notes after them."], "molecules_in_the_cell": 1, "molecules_per_nm2": 0.7, "height_Å": 3.1, "bonds_to_the_face": {"Si–O": {"for_each_molecule": 1.0, "mean_Å": 1.65}}, "share_of_the_face_hidden_from_above": 0.2, "widest_opening_from_above_Å": 10.4, "face's_protons_left_in_the_cell": {"O–H": 1}, "energy_of_adding_the_first_eV": {"r²SCAN+rVV10": -1.0, "rev-vdW-DF2": -0.94, "optB88-vdW": -1.09, "HSE06-D3(BJ)": -1.1, "ωB97M-V": -1.03, "spread": "0.16 eV (16%)"}, "loss_by_H₂": {"equation": "C₃H₉Si* + H₂ → C₃H₁₀Si + H*", "reaction_energy_with_the_by_product_in_the_gas_eV": {"r²SCAN+rVV10": 1.37, "rev-vdW-DF2": 1.31, "optB88-vdW": 1.5, "HSE06-D3(BJ)": 1.38, "ωB97M-V": 1.38, "spread": "0.19 eV (14%)"}, "vibrations": "calculated", "log10_rate_per_molecule_per_second": {"r²SCAN+rVV10": [-27.3, -21.4, -17.4], "rev-vdW-DF2": [-26.5, -20.7, -16.8], "optB88-vdW": [-27.1, -21.2, -17.2], "HSE06-D3(BJ)": [-27.5, -21.5, -17.5], "ωB97M-V": [-28.8, -22.6, -18.4], "spread": [2.3, 1.9, 1.6]}}, "notes_on_the_results": {"doubts": ["The layer that we call full hides 20% of the face, not counting the face's own groups, and has an opening 10.4 Å wide. One more molecule can be added, and only our criterion on its energy stops the layer there."]}}}, "precursor_on_a_full_layer": {"oxidised Cu": {"not_searched": ["The clean face's reaction Ru(EtCp)₂ → Ru(EtCp)* + EtCp* wasn't searched here.", "The clean face's reaction O–H* + Ru(EtCp)₂ → O–Ru(EtCp)* + EtCpH wasn't searched here."], "whole_molecule": {"held_by": "no bond or hydrogen bond, going by distances", "shortest_distances_Å": {"its Ru to an inhibitor's H": 3.14}, "height_of_its_Ru_above_the_undisturbed_layer's_highest_heavy_atom_Å": 3.7, "bader_charge_of_the_bound_molecule_e": 0.01, "binding_energy_eV": {"r²SCAN+rVV10": -0.68, "rev-vdW-DF2": -0.63, "optB88-vdW": -0.91, "HSE06-D3(BJ)": -0.76, "spread": "0.28 eV (41%)"}, "vibrations": "estimated", "desorption": {"log10_prefactor_per_second_at_250_C": 18.2, "log10_rate_constant_per_second": {"r²SCAN+rVV10": [11.4, 12.8, "at once"], "rev-vdW-DF2": [12.0, "at once", "at once"], "optB88-vdW": [8.7, 10.6, 11.8], "HSE06-D3(BJ)": [10.5, 12.0, 13.0], "spread": [3.3, null, null]}}}, "fastest_reaction_by_r²SCAN+rVV10_at_250_C": {"equation": "Ru(EtCp)₂ → C₁₄H₁₇Ru* + H*, by C–H scission, and then H₂O leaves to the gas", "doubts": ["Its way in between the inhibitors wasn't followed all the way from the gas, and may have a higher point.", "Some of these results are doubtful; see the notes after them."], "sort": "scission of one of its C–H bonds", "lengths_at_its_top_Å": {"H–O, forming": 1.46, "C–Cu, forming": 1.96}, "reaction_energy_with_the_by_product_in_the_gas_eV": {"rev-vdW-DF2": 2.99, "optB88-vdW": 2.86, "HSE06-D3(BJ)": 3.18}, "desorption_barrier_of_the_by_product_eV": {"rev-vdW-DF2": 1.25, "optB88-vdW": 1.32, "HSE06-D3(BJ)": 1.41}, "vibrations": "estimated", "log10_prefactor_per_second_at_250_C": 12.2, "notes_on_the_results": {"doubts": ["Its saddle wasn't followed down to the reactants and the products.", "The search drew one of the face's own Cu atoms 2.4 Å up, and the energies include that. No barrier to that was calculated.", "The search drew one of the face's own Cu atoms 2.7 Å up in the products, and the energies include that. No barrier to that was calculated.", "Other bonds changed too, or an inhibitor was pushed up, and the energies include that."]}}}, "SiOCH": {"cell": "1.45 nm², with 121 atoms in the slab and its layer, 1×1 k-points and a cutoff of 540 eV", "whole_molecule": {"held_by": "no bond or hydrogen bond, going by distances", "shortest_distances_Å": {"its C to the face's H": 2.61}, "height_of_its_Ru_above_the_undisturbed_layer's_highest_heavy_atom_Å": 0.3, "bader_charge_of_the_bound_molecule_e": 0.01, "binding_energy_eV": {"r²SCAN+rVV10": -0.72, "rev-vdW-DF2": -0.67, "optB88-vdW": -0.98, "HSE06-D3(BJ)": -0.82, "ωB97M-V": -0.82, "spread": "0.31 eV (43%)"}, "vibrations": "estimated", "desorption": {"log10_prefactor_per_second_at_250_C": 18.2, "log10_rate_constant_per_second": {"r²SCAN+rVV10": [10.9, 12.4, "at once"], "rev-vdW-DF2": [11.6, 12.9, "at once"], "optB88-vdW": [7.9, 9.9], "HSE06-D3(BJ)": [9.7, 11.4, 12.5], "ωB97M-V": [9.7, 11.4, 12.5]}}}, "fastest_reaction_by_r²SCAN+rVV10_at_250_C": {"equation": "O–H* + Ru(EtCp)₂ → O–Ru(EtCp)* + EtCpH", "sort": "exchange of its EtCp with the face's O–H", "lengths_at_its_top_Å": {"O–H, parting": 1.26, "H–C, forming": 1.35, "Ru–O, forming": 2.14}, "reaction_energy_with_the_by_product_in_the_gas_eV": {"r²SCAN+rVV10": 2.46, "rev-vdW-DF2": 2.47, "optB88-vdW": 2.09, "HSE06-D3(BJ)": 2.47, "ωB97M-V": 2.47, "spread": "0.38 eV (15%)"}, "desorption_barrier_of_the_by_product_eV": {"optB88-vdW": 1.5, "HSE06-D3(BJ)": 1.28, "ωB97M-V": 1.28}, "vibrations": "estimated", "log10_prefactor_per_second_at_250_C": 12.8}}}, "precursor_on_a_layer_with_one_molecule_missing": {"oxidised Cu": {"not_searched": ["The clean face's reaction Ru(EtCp)₂ → Ru(EtCp)* + EtCp* wasn't searched here.", "The clean face's reaction O–H* + Ru(EtCp)₂ → O–Ru(EtCp)* + EtCpH wasn't searched here."], "whole_molecule": {"held_by": "no bond or hydrogen bond, going by distances", "shortest_distances_Å": {"its C to the face's H": 2.25}, "height_of_its_Ru_above_the_undisturbed_layer's_highest_heavy_atom_Å": 1.5, "bader_charge_of_the_bound_molecule_e": 0.0, "binding_energy_eV": {"r²SCAN+rVV10": -0.87, "rev-vdW-DF2": -0.73, "optB88-vdW": -1.07, "HSE06-D3(BJ)": -0.97, "spread": "0.34 eV (39%)"}, "vibrations": "estimated", "desorption": {"log10_prefactor_per_second_at_250_C": 18.2, "log10_rate_constant_per_second": {"r²SCAN+rVV10": [9.2, 11.0, 12.1], "rev-vdW-DF2": [10.9, 12.3, "at once"], "optB88-vdW": [6.8, 9.0, 10.5], "HSE06-D3(BJ)": [8.0, 10.0, 11.3], "spread": [4.1, 3.3, null]}}}}, "SiOCH": "The cell holds one molecule, so this is the clean surface."}, "comparison": {"about": "These are calculated steps on ideal slabs, and no forecast of whether or where a film grows, even where the methods agree. A rule that we built on such steps called 22 of 50 published cases of selective deposition rightly (44%), where always saying “no selectivity” gets 25. What follows comes from the same states as the rates above. The precursor's uptake is how often an empty site gains it for at least a second. Where the bound molecule stays that long, every collision is assumed to count, less any that a calculated saddle before that state turns back. Otherwise it's the collisions times the chance of its likeliest reaction that leaves its central atom there. It has a range where a product can fall back or carry that atom off, or where the whole molecule, if it ignored its neighbours, would fill most sites but leaves within a second, as the further step that uses that state up takes a second or no time. Where r²SCAN+rVV10 has a by-product leave within that second, its calculated exit is the further step, and gives no range. By our own criterion the inhibitor stays where a lone molecule takes the layer's form within 100 s at 100 Pa, and then can't return to the gas within a second. A form that loses an H to a metal, or an acidic one to a bare metallic nitride's N or a metal's adsorbed O (whose hop to the metal is assumed), stays instead unless it's over 0.2 eV uphill in free energy, with that H adsorbed or gone as H₂ at 0.1 Pa, and always where we lack the H's energy. The layer is then taken to be complete, unless heat removes one of its molecules, or takes one over the top of a scission on a metal (other than a β hydrogen's), within a second, which may only thin it, and the precursor then has no rate. Nor has it where a form that wouldn't last crosses such a top, or loses one of two fragments other than H, sooner than it returns to the gas. Otherwise, where no form stays the surface is taken to be clean, though a few molecules may still break there, and where only another form does, whose layer wasn't calculated, the precursor has no rate. A layer is full by our own cut-off on what a further molecule gains, and a missing molecule's site is as it was before the inhibitor came. Further bonds, cross-links and reactions of a molecule's leftover ligands are left out, and only a few sorts of loss were searched. A form that has given off a by-product is assumed not to return, though on a hydroxylated oxide it might, by taking a neighbouring OH's proton.", "the_inhibitor's_fate": {"oxidised Cu": {"r²SCAN+rVV10": ["stays", "stays", "stays"], "rev-vdW-DF2": ["stays", "stays", "stays"], "optB88-vdW": ["stays", "stays", "stays"], "HSE06-D3(BJ)": ["stays", "stays", "stays"]}, "SiOCH": {"note": "These leave out its decomposition, which has no calculated rate.", "r²SCAN+rVV10": ["stays", "stays", "stays"], "rev-vdW-DF2": ["stays", "stays", "stays"], "optB88-vdW": ["stays", "stays", "stays"], "HSE06-D3(BJ)": ["stays", "stays", "stays"], "ωB97M-V": ["stays", "stays", "stays"]}}, "log10_of_the_precursor's_uptake_on_oxidised Cu_over_that_on_SiOCH": {"without the inhibitor": {"r²SCAN+rVV10": ["9.0 to 12.9", 7.6], "rev-vdW-DF2": ["6.9 to 9.8", 7.1, 5.4], "optB88-vdW": ["4.8 to 8.5", 6.1, 4.5], "HSE06-D3(BJ)": ["10.4 to 22.8", 10.2, 8.0]}}, "at_250_C": {"the inhibitor": "By r²SCAN+rVV10, on oxidised Cu the inhibitor stays, and on SiOCH it stays. On SiOCH one more molecule would still lower the free energy, by about 0.4 eV, so a real layer may be denser, and may block better. On SiOCH the layer that we call full hides only 20% of the face, not counting any groups of the face's own. On SiOCH no rate is given for the layer's loss by heat.", "without the inhibitor": "By r²SCAN+rVV10, on oxidised Cu the precursor is taken up by reacting (Ru(EtCp)₂ → C₁₄H₁₇Ru* + H*, by C–H scission, and then H₂O leaves to the gas, taking the face's OH with it), at about 10^-5 s⁻¹. On oxidised Cu part of that reaction's way has no calculated top, so the rate may be too high. On SiOCH the precursor is taken up by reacting (O–H* + Ru(EtCp)₂ → O–Ru(EtCp)* + EtCpH), at under 10^-10 s⁻¹. On SiOCH part of that reaction's way has no calculated top, so the rate may be too high. Its calculated uptake is at least tenfold faster on oxidised Cu by all 4 methods. It's under 10^-4 s⁻¹ on both by all 4 methods."}}, "run_times": {"about": "Measured hours of all the calculations that this pair draws on, most of which other records share. A card is a GPU.", "programs": ["dft", "dft", "PET-MAD-S 1.6.0", "simple-dftd3 1.7"], "r²SCAN+rVV10": {"core_hours": 990.94, "card_hours": 0.19}, "rev-vdW-DF2": {"core_hours": 39.1}, "optB88-vdW": {"core_hours": 42.13}, "HSE06-D3(BJ)": {"core_hours": 61.48, "card_hours": 0.48}, "ωB97M-V": {"core_hours": 1.03, "card_hours": 0.32}, "searches, and other runs": {"core_hours": 601.58, "card_hours": 0.31}}}